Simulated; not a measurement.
{"formula": "Ta3VCr7Al", "space_group": "P3m1", "property": "Bader charges", "method": {"name": "r²SCAN, with Bader's analysis of the density", "program": "our DFT code", "known_error": "In our tests on over 100 crystals, our DFT code's and VASP's mean charges of an element differed by 0.01 e in the median, and by about 0.3 e at most, in perchlorates, where our DFT code's match a calculation with all the electrons."}, "notes": ["Sites are numbered by element in the order of the structure's list, and are given only where an element's atoms differ by 0.05 e or more.", "A Bader charge is not an oxidation state: in a salt it's usually smaller, and in an alloy it also counts how the atoms share the space.", "Our own script averages the atoms' charges, and gives any maximum of the density on a bond between two like atoms of a non-metal or metalloid to those atoms.", "Electrons between the atoms, as in an electride, count as an atom's unless the density has a maximum there.", "The values leave out spin–orbit coupling.", "The remaining notes are on the crystal's structure and ground state.", "r²SCAN puts the magnetic metals Cr, Fe and Co too low in energy beside many of their compounds, so one that has been made can seem unstable, most of all where that element is among its competing phases."], "structure": {"cell": {"a": 4.855, "c": 7.98}, "sites": [["Ta", "1a", 0, 0, 0], ["Ta", "1a", 0, 0, 0.3786], ["Ta", "1b", "1/3", "2/3", 0.501], ["V", "1c", "2/3", "1/3", 0.9381], ["Cr", "1c", "2/3", "1/3", 0.4398], ["Cr", "3d", 0.496, 0.504, 0.1901], ["Cr", "3d", 0.8364, 0.1636, 0.6883], ["Al", "1b", "1/3", "2/3", 0.8739]], "relaxed_in": "r²SCAN", "starting_structure": "a calculated one, made by putting other elements into a structure from the Materials Project or the Crystallography Open Database and relaxing it with the learned potential PET-OMat"}, "values": {"mean_charges_e": {"Ta": 0.63, "V": 0.27, "Cr": -0.43, "Al": 0.87}, "charges_of_unlike_sites_e": {"Ta1": 0.49, "Ta2": 0.73, "Ta3": 0.66, "Cr1": -0.38, "Cr2": -0.42, "Cr3": -0.46}, "mean_basin_volumes_Å3": {"Ta": 15.7, "V": 11.8, "Cr": 13.3, "Al": 10.7}}, "ground_state": {"method": "r²SCAN", "program": "our DFT code", "energy_above_hull_meV_per_atom": 155, "magnetic_order": "none"}, "run_times": {"this_property": ["Our DFT code, r²SCAN single point with Bader charges (12 atoms, 700 k-points): 93 s on 4 vCPUs (AMD EPYC)."]}}